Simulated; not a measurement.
{"formula": "Sc2TeSe2", "space_group": "Immm", "property": "self-trapping of a carrier as a small polaron", "of": {"carrier": "electron"}, "method": {"name": "r²SCAN+rVV10 supercell at one k-point, searched from several distortions in PBEsol, with the carrier's self-interaction avoided by taking its energy from an orbital of the distorted, neutral cell and its forces from a run with a twentieth of it", "program": "VASP 6.6.1, with our DFT code for the permittivities", "known_error": "In 34 cases in oxides and halides, of which only three were free holes, it agreed with measurement on whether a carrier traps itself."}, "notes": ["A starting distortion around a single atom was calculated for Sc, and for no other element.", "The values leave out spin–orbit coupling.", "The remaining notes are on the crystal's structure and ground state.", "Without spin–orbit coupling, a narrow gap in r²SCAN+rVV10 of a compound of Sb, Te, Hg or Tl can be too wide as well as too narrow.", "With spin–orbit coupling a gap in r²SCAN+rVV10 is usually too narrow, so it needn't be nearer the real one than the gap without."], "structure": {"cell": {"a": 3.96, "b": 5.354, "c": 12.522}, "sites": [["Sc", "4i", 0, 0, 0.1687], ["Te", "2b", 0, 0.5, 0.5], ["Se", "4j", 0.5, 0, 0.3142]], "relaxed_in": "r²SCAN+rVV10", "starting_structure": "a calculated one, made by putting other elements into a structure from the Materials Project or the Crystallography Open Database and relaxing it with the learned potential PET-OMat"}, "values": {"trapping_energy_eV": 0.0}, "ground_state": {"method": "r²SCAN+rVV10", "program": "our DFT code", "energy_above_hull_meV_per_atom": 33, "magnetic_order": "none"}, "notes_on_the_results": {"notes": ["The supercell has 50 atoms, and its images lie 11.4 Å apart. In that cell, at one mean-value k-point, away from Γ, VASP relaxed two starting distortions with PBEsol, in which none bound the electron, and then the likeliest of them with r²SCAN+rVV10. In r²SCAN+rVV10, at that k-point, the undistorted cell's lowest empty orbital is 91% on Sc and 6% on Se, counting only what lies within spheres about the atoms, which would miss much of it if it is s-like.", "No self-trapped electron was found. From the likeliest starting structure it spread too far to count as localised in both functionals, even when the forces that it exerts on the atoms were artificially increased. So the trapping energy is given as 0. A large polaron, wider than the cell, isn't ruled out."]}, "run_times": {"this_property": ["Our DFT code, r²SCAN single point, 2 runs (5 atoms): 7 s (72 k-points) and 12 s (320 k-points) on 4 vCPUs (AMD EPYC).", "Our DFT code, r²SCAN single point with band energies, 2 runs (5 atoms, 72 k-points): 8 s (bands at 28 k-points) and 10 s (bands at 78 k-points) on 4 vCPUs (AMD EPYC).", "Our DFT code, r²SCAN DFPT Γ-point phonons, permittivity and Born charges with their ground state (5 atoms, 135 k-points, further k-points of its own for the field's response): 27 s on 16 vCPUs (AMD EPYC).", "pydefect, finite-size charge corrections: 2 s on 4 vCPUs (AMD EPYC)."]}}